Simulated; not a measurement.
{"formula": "BaAg4", "space_group": "Fmmm", "property": "plasma frequency and Fermi velocity", "method": {"name": "r²SCAN", "program": "The DFT code and BoltzTraP2 26.3.1", "known_error": "In our tests on 28 metals, its plasma frequencies missed the measured ones by 13% in the median and were mostly too high, most of all in the magnets Fe and FeSn, at 1.7 and 2.6 times the measured."}, "notes": ["BoltzTraP2 interpolated the bands from 1208 irreducible k-points. The sums over the Fermi surface are at 300 K, without spin–orbit coupling. The plasma frequency is Drude's, unscreened. All electrons are taken to have one mean free path λ, which isn't calculated. Correlations that make electrons heavier are left out."], "caution": "The crystal's structure or ground state is in some doubt; see the notes after the results.", "values": {"plasma_frequency_eV": 4.13, "rms_fermi_velocity_1e5_m_per_s": 8.6, "resistivity_times_mean_free_path_1e-16_ohm_m2": 25.7, "lowest_plasma_frequency_eV": 2.75, "highest_plasma_frequency_eV": 4.68, "resistivity_times_mean_free_path_along_best_axis_1e-16_ohm_m2": 20.5, "resistivity_times_mean_free_path_along_worst_axis_1e-16_ohm_m2": 51.2}, "structure": {"cell": {"a": 6.662, "b": 6.685, "c": 11.208}, "sites": [["Ba", "4a", 0, 0, 0], ["Ag", "8f", 0.25, 0.25, 0.25], ["Ag", "8i", 0, 0, 0.3791]], "relaxed_in": "r²SCAN", "starting_structure": "a calculated one from the Alexandria database"}, "ground_state": {"method": "r²SCAN", "program": "dft", "energy_above_hull_meV_per_atom": 34, "magnetic_order": "none"}, "notes_on_the_results": {"notes": ["The plasma frequency is 4.68 eV along a, 4.66 along b and 2.75 along c, with a root mean square of 4.13. On their own k-mesh, these sums have 0.22 states per eV and atom at the Fermi level.", "The resistivity times λ is 20.5 × 10⁻¹⁶ Ω m² along a, 20.6 along b and 51.2 along c, with a harmonic mean of 25.7.", "The remaining notes are on the crystal's structure and ground state.", "The crystal's relaxation moved far from the starting structure.", "The crystal's structure is within 0.1 Å of space group I4/mmm.", "The crystal's relaxation began in space group C2/m with 5 atoms in the primitive cell, and ended within 0.03 Å of the higher symmetry of space group Fmmm."]}, "run_times": {"this_property": ["r²SCAN single point with band energies (5 atoms, 360 k-points, bands at 172 k-points): 27 s on 4 vCPUs (AMD EPYC).", "r²SCAN single point with band energies, 4 runs (5 atoms, 360 k-points): from 11 s (bands at 447 k-points) to 22 s (bands at 1,208 k-points) on 16 vCPUs (AMD EPYC), summing to 58 s.", "BoltzTraP2, band interpolation and Boltzmann transport, 3 runs (5 atoms, 4 bands): from 9 s (172 irreducible k-points) to 9 s (1,208 irreducible k-points) on 4 vCPUs (AMD EPYC), summing to 27 s.", "Together these used 19 vCPU-minutes."]}}